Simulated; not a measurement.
{"formula": "Mg2Zn7", "space_group": "R-3m", "property": "Bader charges", "method": {"name": "r²SCAN, with Bader's analysis of the density", "program": "our DFT code", "known_error": "In our tests on over 100 crystals, our DFT code's and VASP's mean charges of an element differed by 0.01 e in the median, and by about 0.3 e at most, in perchlorates, where our DFT code's match a calculation with all the electrons."}, "notes": ["Sites are numbered by element in the order of the structure's list, and are given only where an element's atoms differ by 0.05 e or more.", "A Bader charge is not an oxidation state: in a salt it's usually smaller, and in an alloy it also counts how the atoms share the space.", "Our own script averages the atoms' charges, and gives any maximum of the density on a bond between two like atoms of a non-metal or metalloid to those atoms.", "Electrons between the atoms, as in an electride, count as an atom's unless the density has a maximum there."], "structure": {"cell": {"a": 5.125, "c": 37.786}, "sites": [["Mg", "6c", 0, 0, 0.3499], ["Mg", "6c", 0, 0, 0.4519], ["Zn", "3a", 0, 0, 0], ["Zn", "6c", 0, 0, 0.1107], ["Zn", "6c", 0, 0, 0.2227], ["Zn", "9d", 0.5, 0, 0.5], ["Zn", "18h", 0.165, 0.835, 0.7214]], "relaxed_in": "r²SCAN", "starting_structure": "a calculated one from the Alexandria database"}, "values": {"mean_charges_e": {"Mg": 1.57, "Zn": -0.45}, "charges_of_unlike_sites_e": {"Zn1": -0.65, "Zn2": -0.4, "Zn3": -0.36, "Zn4": -0.39, "Zn5": -0.49}, "mean_basin_volumes_Å3": {"Mg": 7.0, "Zn": 18.5}}, "ground_state": {"method": "r²SCAN", "program": "our DFT code", "energy_above_hull_meV_per_atom": 32, "magnetic_order": "none"}, "run_times": {"this_property": ["Our DFT code, r²SCAN single point with Bader charges (18 atoms, 392 k-points): 19 s on 16 vCPUs (AMD EPYC)."]}}